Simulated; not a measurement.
{"formula": "Cs3Dy2YS6", "space_group": "C2/m", "property": "electric field gradients and quadrupole couplings", "method": {"name": "r²SCAN+rVV10", "program": "our DFT code", "known_error": "In our tests on 74 crystals, 83 quadrupole couplings of various elements lay typically 10% from the measured ones, and within 25% four times in five, though small ones can be far off."}, "notes": ["The gradients are for atoms at rest. Vzz is the tensor's principal value of largest size. A coupling is the size of eQVzz/h, for the isotope's tabulated quadrupole moment Q (Stone, IAEA, INDC(NDS)-0833, 2021). A site's number counts its element's sites in the structure's order.", "Any hyperfine field from the 4f moments of Dy is left out.", "The remaining notes are on the crystal's structure and ground state.", "Dy is calculated as trivalent, with its 4f electrons held in the core, so their moment and levels are left out. Its PAW file is pslibrary's, regenerated with an added f projector that was set by agreement with VASP.", "The gap in r²SCAN+rVV10 is usually too narrow, but the 4f levels that are left out, above all Pr's and Tb's, can really lie inside a wide gap, and make the real one narrower still."], "values": {"sites": {"Cs1": {"Vzz_1e21_V_per_m2": -18.0, "asymmetry": 0.0, "isotope": "133Cs", "quadrupole_coupling_size_MHz": 1.5, "highest_NQR_line_MHz": 0.32}, "Cs2": {"Vzz_1e21_V_per_m2": -18.0, "asymmetry": 0.0, "isotope": "133Cs", "quadrupole_coupling_size_MHz": 1.5, "highest_NQR_line_MHz": 0.32}, "Dy": {"Vzz_1e21_V_per_m2": null}, "Y": {"Vzz_1e21_V_per_m2": 2.38, "asymmetry": 0.01}, "S1": {"Vzz_1e21_V_per_m2": -0.26, "asymmetry": 0.56, "Vzz_axis": "at 53° to its shortest bond (to Dy)", "isotope": "33S", "quadrupole_coupling_size_MHz": 0.44, "highest_NQR_line_MHz": 0.231}, "S2": {"Vzz_1e21_V_per_m2": -0.26, "asymmetry": 0.52, "Vzz_axis": "at 52° to its shortest bond (to Dy)", "isotope": "33S", "quadrupole_coupling_size_MHz": 0.437, "highest_NQR_line_MHz": 0.228}}}, "structure": {"cell": {"a": 7.024, "b": 12.166, "c": 8.356, "beta": 106.28}, "sites": [["Cs", "2a", 0, 0, 0], ["Cs", "4g", 0, 0.3333, 0], ["Dy", "4h", 0, 0.1667, 0.5], ["Y", "2d", 0, 0.5, 0.5], ["S", "4i", 0.2271, 0, 0.6829], ["S", "8j", 0.2278, 0.3331, 0.6829]], "relaxed_in": "r²SCAN+rVV10", "starting_structure": "a calculated one from the Alexandria database"}, "ground_state": {"method": "r²SCAN+rVV10", "program": "our DFT code", "energy_above_hull_meV_per_atom": 3, "magnetic_order_without_4f_moments": "none"}, "notes_on_the_results": {"notes": ["In 10²¹ V/m², Vzz comes out as +4.84 (asymmetry 0.02) at Dy. That isn't given as a value, since the 4f electrons are frozen as a round shell, which leaves out their own gradient.", "By Löwdin's projections, S1's p orbital along the axis of Vzz holds 1.59 electrons, and the two across it 1.60 each on average; S2's p orbital along the axis of Vzz holds 1.59 electrons, and the two across it 1.60 each on average. These counts move charge from anions to cations, so they compare only between sites with like neighbours, and to about 0.03 electron. In our tests an imbalance of under 0.2 electron followed the gradient poorly."]}, "run_times": {"this_property": ["Our DFT code, r²SCAN+rVV10 single point with electric field gradients (12 atoms, 108 k-points): 18 s on 16 vCPUs (Intel Xeon).", "Our DFT code, r²SCAN+rVV10 single point (12 atoms, 108 k-points): 18 s on 16 vCPUs (Intel Xeon).", "Together these used 9.6 vCPU-minutes."]}}